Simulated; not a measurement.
{"formula": "BaCaLaBiO6", "space_group": "P-1", "property": "effective masses", "method": {"name": "r²SCAN without spin–orbit coupling or phonons, as the bare bands' conductivity masses, averaged over each edge's carriers at 300 K", "program": "The DFT code and BoltzTraP2 26.3.1", "known_error": "In our tests against HSE06 with spin–orbit coupling, r²SCAN's mean masses were 8% off for the electrons of 12 semiconductors and 13% off for the holes of nine, which were mostly too light."}, "notes": ["A carrier's mass is the harmonic mean over directions.", "The distance to the next band is the least at one k-point, among the states within 0.1 eV of the edge.", "Coordinates of k are in the reciprocal axes of the conventional cell.", "The remaining notes are on the crystal's structure and ground state.", "The gap in r²SCAN is typically 20 to 30% too narrow, by our tests."], "structure": {"cell": {"a": 6.027, "b": 6.125, "c": 8.689, "alpha": 90.04, "beta": 90.36, "gamma": 90.19}, "sites": [["Ba", "2i", 0.0078, 0.5381, 0.7506], ["Ca", "2i", 0.4973, 0.0349, 0.7518], ["La", "1a", 0, 0, 0], ["La", "1h", 0.5, 0.5, 0.5], ["Bi", "1b", 0, 0, 0.5], ["Bi", "1e", 0.5, 0.5, 0], ["O", "2i", 0.116, 0.0067, 0.2673], ["O", "2i", 0.1803, 0.2868, 0.537], ["O", "2i", 0.2084, 0.3183, 0.9747], ["O", "2i", 0.2884, 0.8224, 0.5674], ["O", "2i", 0.3302, 0.7935, 0.9354], ["O", "2i", 0.4331, 0.5757, 0.2336]], "relaxed_in": "r²SCAN", "starting_structure": "a calculated one from the Materials Project"}, "values": {"electron_mass_mₑ": 0.66, "electron_masses_by_direction_mₑ": {"at 10° from [110]": 0.61, "at 14° from [1−10]": 0.63, "at 9° from the normal to the ab plane": 0.75}, "electron_density_of_states_mass_mₑ": 0.67, "effective_density_of_conduction_states_at_300_K_per_cm3": 1.4e+19, "conduction_bottom_at": "zone-boundary point k = (0.5, −0.5, 0)", "distance_to_the_next_conduction_band_eV": 0.08, "hole_mass_mₑ": 2.6, "hole_masses_by_direction_mₑ": {"at 7° from the normal to the ab plane": 1.4, "at 12° from [1−10]": 3.1, "at 11° from [110]": 6.5}, "hole_density_of_states_mass_mₑ": 3.4, "effective_density_of_valence_states_at_300_K_per_cm3": 1.6e+20, "valence_top_at": "zone-boundary point k = (0, 0.5, −0.5)", "distance_to_the_next_valence_band_eV": 0.01}, "ground_state": {"method": "r²SCAN", "program": "dft", "energy_above_hull_meV_per_atom": 62, "magnetic_order": "none"}, "notes_on_the_results": {"notes": ["The remaining notes are on the crystal's structure and ground state.", "Another structure of this formula, one from the Materials Project in space group P4_2/nnm, lies 45 meV per atom below the crystal."]}, "run_times": {"this_property": ["r²SCAN single point with band energies, 5 runs (20 atoms, 36 k-points): from 14 s (bands at 85 k-points) to 33 s (bands at 320 k-points) on 16 vCPUs (AMD EPYC), summing to 1.9 min.", "BoltzTraP2, band interpolation and Boltzmann transport (20 atoms, 11 bands, 595 irreducible k-points): 12 s on 4 vCPUs (AMD EPYC).", "Together these used 32 vCPU-minutes."]}}